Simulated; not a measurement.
{"material": "amorphous SiO₂/largely crystalline HfO₂ with an oxide layer of 75% Ac and 25% Eu", "family": "dipole layers between amorphous silica and largely crystalline hafnia", "design": {"dopant": "Eu", "codopant": "Ac", "share": 75}, "added_cations_1e14_per_cm2": {"Ac": 5.44, "Eu": 1.81}, "method": "Learned potentials made this structure. NEP89 quenched the two films, and PET-MAD relaxed them, and then, with every mass set to 25 u, melted the middle of the stack at 5000 K, held it at 3200 K for 4.5 ps, cooled it to 1400 K in 9 ps and then to 100 K, and relaxed it. r²SCAN in VASP at 420 eV (PAW, Γ point, dipole correction) then relaxed it for up to 12 steps, towards 0.12 eV/Å. Atoms tagged 0 stayed where the potentials put them, and those tagged 2 moved as one body. A threshold shift is the vacuum step of a blank, which is the same stack with a layer of HfO₂, less this stack's. The learned potential is poor for open 4f shells, so it melted Y in place of Eu, and only the DFT relaxation tells the two apart. There Eu is trivalent, with its 4f electrons held in the core, so their levels are left out of the gap. Our DFT code has no PAW file of Eu, Gd or Yb with 4f in the core, so VASP calculated these cells. The undoped ones are our DFT code's.", "check_against_measurements": "This method missed its check: for six elements, differences between mean shifts were 0.32 V off, where 0.25 was allowed and predicting no change gives 0.44. That supports a large change's direction, and not its size. The other quantities are unchecked. No measured shift was compared for Ac. No measured shift was compared for Eu.", "limits": "There is no silicon channel, gate metal or fixed charge, and the layer was put at the interface by hand. The potentials have no explicit long-range electrostatics. PET-MAD's energies favour large dipoles more than r²SCAN's do, so it probably exaggerates differences between layers. The slab's free faces can set its gap. The melt's height is fixed by an assumed volume for each oxide, which the added thickness mostly repeats.", "note": "This is one small glass. Its step scatters from glass to glass by 0.6 to 1.2 V, depending on the layer, so only the mean of many is a prediction. A state's shares are of its weight inside VASP's PAW spheres, and another division would give other shares.", "zero_of_the_shifts": "The blank only adds HfO₂ to HfO₂, which should shift nothing, yet its vacuum step lies 0.26 ± 0.05 V from that of the stack with no layer, for an unknown cause. So the zero of these shifts is unsure by about that much, and those from the blank were mostly more negative than the measured ones.", "threshold_shift_of_all_cells_V": {"mean": -0.591, "standard_error": 0.068, "cells": 127, "mean_from_the_stack_with_no_layer": -0.326}, "r2SCAN": {"vacuum_step_hafnia_less_silica_eV": -0.179, "slab_gap_eV": 4.153, "highest_filled_state_shares": {"Si": 0.0, "O": 0.93, "Hf": 0.06, "Ac": 0.0, "Eu": 0.0}, "lowest_empty_state_shares": {"Si": 0.13, "O": 0.38, "Hf": 0.09, "Ac": 0.19, "Eu": 0.21}, "threshold_shift_V": -1.213, "largest_force_left_eV_per_angstrom": 0.199, "dopants": {"Ac": {"effective_coordination_number": 5.36, "oxygen_bond_angstrom": 2.521, "share_of_its_oxygens_on_Si": 0.38, "share_of_its_oxygens_on_Hf": 0.5}, "Eu": {"effective_coordination_number": 4.5, "oxygen_bond_angstrom": 2.254, "share_of_its_oxygens_on_Si": 0.0, "share_of_its_oxygens_on_Hf": 0.5}}, "Si_O_Si_bridges": 45, "oxygens_on_one_Si": 6, "O_O_bonds": 0}, "structure_from_the_learned_potentials": {"cell_angstrom": [10.5, 10.5, 30.0], "elements": "Si O O O O O O O O O Si Si O Si O O O O O Si O O Si Si Si O O Si O O O O O Si Si Si Si O O O Si O Si O O Si O Si O O O O O O O Si Si O O Si O Si Si O O Si O O O O O Si Hf Hf O Hf Hf O O O Hf O Hf O O O O O O O O O O O Hf Hf O O O O O O O O O O O Hf O O O Hf O Hf Hf O Hf O O Hf O Hf Hf O O Hf O O Hf O O Hf Hf O Hf O O O Hf O Hf O O Hf Ac O O O Ac O O Eu Eu O O O Ac Ac O Ac O O Ac O", "tags": "01001000000011111010000110011010001111010101011010101011001001100001111011121212221222222221112211222112122112121211121212221112211121211112122111111111111111111111", "positions_angstrom": [[1.001, 0.464, 6.437], [0.8, 9.211, 10.245], [0.733, 9.462, 5.81], [10.414, 1.648, 6.095], [2.779, 8.77, 12.035], [9.079, 9.995, 8.774], [3.467, 5.588, 7.649], [7.79, 6.24, 5.449], [2.524, 7.428, 5.824], [0.857, 7.606, 7.762], [3.625, 1.691, 6.9], [9.263, 5.832, 6.032], [7.362, 0.275, 14.114], [4.175, 9.522, 11.748], [6.175, 2.06, 12.664], [8.959, 1.794, 12.553], [7.482, 6.906, 11.817], [1.061, 4.887, 7.998], [0.735, 10.246, 12.856], [0.24, 6.236, 8.392], [2.949, 3.075, 7.387], [9.174, 3.035, 8.128], [0.988, 7.881, 6.159], [7.788, 5.289, 11.689], [3.092, 4.506, 11.486], [4.939, 6.402, 5.501], [7.831, 2.153, 6.071], [9.43, 2.11, 11.026], [0.143, 6.091, 10.017], [4.55, 7.909, 7.581], [4.945, 1.819, 10.327], [6.599, 3.22, 8.128], [0.977, 0.293, 8.043], [2.572, 4.368, 8.261], [7.606, 1.769, 13.47], [0.078, 10.351, 9.319], [0.097, 4.977, 11.217], [7.403, 9.14, 10.659], [10.41, 6.859, 5.439], [5.375, 8.535, 12.238], [3.802, 6.824, 6.616], [6.848, 4.622, 12.753], [9.294, 2.764, 6.505], [7.8, 4.727, 10.106], [5.089, 1.95, 6.233], [6.439, 7.916, 11.158], [2.921, 4.256, 9.868], [7.906, 3.385, 9.106], [10.402, 1.011, 10.412], [3.947, 0.714, 8.134], [4.097, 0.492, 12.457], [9.305, 6.053, 7.656], [8.026, 2.202, 10.222], [6.349, 5.993, 7.611], [1.527, 4.866, 12.014], [4.753, 1.908, 11.922], [7.565, 9.588, 9.105], [6.233, 4.165, 5.674], [0.508, 7.739, 12.512], [6.339, 5.727, 6.004], [6.504, 0.295, 8.879], [4.979, 0.542, 9.331], [1.137, 9.068, 11.84], [2.498, 0.951, 5.989], [7.126, 8.416, 8.086], [6.422, 2.822, 6.542], [9.533, 4.225, 5.779], [10.297, 3.455, 10.768], [5.689, 7.21, 9.913], [3.694, 3.114, 12.193], [4.428, 9.765, 10.175], [5.906, 7.376, 8.316], [1.566, 7.988, 20.516], [6.747, 10.461, 18.51], [10.349, 6.84, 20.678], [8.771, 7.023, 24.132], [3.582, 5.68, 19.299], [1.768, 8.277, 22.548], [0.196, 4.011, 20.731], [1.771, 0.302, 22.743], [3.52, 9.689, 23.032], [5.27, 8.277, 22.55], [7.22, 5.365, 18.748], [0.023, 5.873, 24.556], [3.52, 3.066, 24.503], [8.77, 5.55, 22.746], [0.02, 8.313, 24.505], [5.269, 3.027, 22.546], [7.016, 3.065, 24.502], [7.02, 8.316, 24.507], [3.522, 0.626, 24.556], [4.862, 9.741, 19.004], [3.641, 4.284, 20.939], [6.944, 9.389, 20.887], [3.52, 4.438, 23.031], [0.02, 9.688, 23.034], [3.726, 1.817, 20.095], [3.29, 4.966, 15.181], [0.021, 3.065, 24.501], [7.019, 0.626, 24.561], [1.771, 3.028, 22.546], [4.528, 7.235, 18.4], [6.809, 7.004, 19.963], [3.521, 5.875, 24.559], [2.308, 4.032, 18.767], [8.769, 8.277, 22.55], [5.272, 0.302, 22.742], [4.116, 8.845, 17.045], [8.554, 9.728, 18.881], [5.269, 5.552, 22.743], [1.714, 6.519, 18.991], [7.02, 9.688, 23.036], [3.112, 0.148, 17.304], [1.772, 7.022, 24.13], [5.412, 3.062, 20.401], [6.116, 9.338, 16.806], [5.179, 8.221, 20.387], [8.769, 0.301, 22.747], [3.275, 9.494, 20.905], [5.271, 1.773, 24.13], [7.068, 4.181, 20.798], [8.77, 1.774, 24.131], [5.27, 7.023, 24.132], [7.019, 5.876, 24.556], [2.636, 7.73, 16.153], [5.816, 0.483, 15.498], [6.673, 1.598, 19.816], [0.021, 0.626, 24.557], [1.771, 1.775, 24.13], [0.476, 5.244, 17.139], [9.962, 6.858, 15.195], [10.451, 5.405, 19.19], [7.019, 4.439, 23.031], [0.28, 9.498, 15.637], [0.021, 4.439, 23.031], [3.55, 6.964, 20.804], [10.445, 9.368, 20.939], [8.853, 4.088, 18.666], [8.722, 8.263, 20.3], [1.773, 5.553, 22.74], [2.029, 2.974, 20.447], [3.516, 8.316, 24.502], [8.769, 3.027, 22.548], [2.753, 0.17, 19.286], [5.528, 4.172, 14.716], [1.629, 9.035, 18.779], [7.692, 2.82, 14.67], [7.065, 5.197, 16.727], [9.159, 4.577, 15.744], [9.364, 5.292, 12.224], [0.894, 2.555, 15.595], [0.651, 7.791, 17.004], [2.117, 3.876, 16.598], [1.117, 1.394, 19.672], [4.252, 9.696, 15.129], [5.286, 4.463, 18.872], [2.044, 0.557, 14.945], [9.33, 8.767, 14.012], [6.741, 1.303, 17.076], [2.446, 6.731, 13.866], [8.989, 6.75, 18.604], [4.571, 2.034, 15.189], [9.001, 2.11, 20.245], [3.884, 5.698, 12.171]]}, "structure_after_r2SCAN": {"cell_angstrom": [10.5, 10.5, 30.0], "elements": "Si O O O O O O O O O Si Si O Si O O O O O Si O O Si Si Si O O Si O O O O O Si Si Si Si O O O Si O Si O O Si O Si O O O O O O O Si Si O O Si O Si Si O O Si O O O O O Si Hf Hf O Hf Hf O O O Hf O Hf O O O O O O O O O O O Hf Hf O O O O O O O O O O O Hf O O O Hf O Hf Hf O Hf O O Hf O Hf Hf O O Hf O O Hf O O Hf Hf O Hf O O O Hf O Hf O O Hf Ac O O O Ac O O Eu Eu O O O Ac Ac O Ac O O Ac O", "tags": "01001000000011111010000110011010001111010101011010101011001001100001111011121212221222222221112211222112122112121211121212221112211121211112122111111111111111111111", "positions_angstrom": [[1.001, 0.464, 6.437], [0.719, 9.125, 10.157], [0.733, 9.462, 5.81], [10.414, 1.648, 6.095], [2.776, 8.714, 11.746], [9.079, 9.995, 8.774], [3.467, 5.588, 7.649], [7.79, 6.24, 5.449], [2.524, 7.428, 5.824], [0.857, 7.606, 7.762], [3.625, 1.691, 6.9], [9.263, 5.832, 6.032], [7.001, -0.023, 13.834], [4.17, 9.465, 11.634], [6.103, 2.088, 12.596], [8.812, 1.502, 12.484], [7.418, 6.829, 11.835], [1.061, 4.887, 7.998], [0.755, 10.188, 12.681], [0.24, 6.236, 8.392], [2.949, 3.075, 7.387], [9.174, 3.035, 8.128], [0.988, 7.881, 6.159], [7.814, 5.232, 11.772], [3.118, 4.459, 11.433], [4.939, 6.402, 5.501], [7.831, 2.153, 6.071], [9.393, 2.034, 11.05], [0.113, 6.037, 10.005], [4.55, 7.909, 7.581], [4.896, 1.814, 10.29], [6.599, 3.22, 8.128], [0.977, 0.293, 8.043], [2.572, 4.368, 8.261], [7.441, 1.506, 13.409], [0.075, 10.341, 9.311], [0.127, 4.972, 11.261], [7.39, 9.072, 10.646], [10.41, 6.859, 5.439], [5.323, 8.452, 12.199], [3.802, 6.824, 6.616], [7.08, 4.542, 12.985], [9.294, 2.764, 6.505], [7.785, 4.676, 10.174], [5.089, 1.95, 6.233], [6.412, 7.844, 11.143], [2.901, 4.167, 9.828], [7.906, 3.385, 9.106], [10.433, 1.029, 10.37], [3.947, 0.714, 8.134], [4.117, 0.401, 12.375], [9.305, 6.053, 7.656], [8.032, 2.164, 10.176], [6.349, 5.993, 7.611], [1.586, 4.868, 11.974], [4.676, 1.871, 11.886], [7.565, 9.588, 9.105], [6.233, 4.165, 5.674], [0.596, 7.627, 12.438], [6.339, 5.727, 6.004], [6.504, 0.295, 8.879], [4.986, 0.541, 9.313], [1.141, 8.961, 11.732], [2.498, 0.951, 5.989], [7.126, 8.416, 8.086], [6.422, 2.822, 6.542], [9.533, 4.225, 5.779], [10.235, 3.419, 10.947], [5.681, 7.155, 9.89], [3.591, 3.035, 12.164], [4.514, 9.708, 10.089], [5.906, 7.376, 8.316], [1.237, 7.604, 20.215], [6.34, 10.025, 18.167], [9.993, 6.491, 20.397], [8.403, 6.611, 23.8], [3.241, 5.297, 19.063], [1.4, 7.865, 22.216], [-0.126, 3.655, 20.434], [1.403, -0.109, 22.411], [3.152, 9.277, 22.7], [4.902, 7.865, 22.218], [6.884, 4.987, 18.478], [-0.345, 5.461, 24.224], [3.152, 2.654, 24.171], [8.402, 5.139, 22.414], [-0.348, 7.901, 24.173], [4.901, 2.615, 22.215], [6.648, 2.653, 24.17], [6.652, 7.904, 24.176], [3.154, 0.214, 24.224], [4.477, 9.362, 18.746], [3.273, 3.892, 20.626], [6.583, 9.003, 20.563], [3.153, 4.026, 22.7], [-0.348, 9.276, 22.702], [3.374, 1.452, 19.832], [3.389, 4.934, 14.91], [-0.347, 2.653, 24.169], [6.651, 0.214, 24.229], [1.403, 2.616, 22.215], [4.139, 6.859, 18.153], [6.394, 6.606, 19.708], [3.153, 5.464, 24.227], [1.957, 3.658, 18.404], [8.402, 7.866, 22.218], [4.904, -0.11, 22.41], [3.581, 8.422, 16.856], [8.159, 9.265, 18.48], [4.901, 5.14, 22.411], [1.389, 6.079, 18.819], [6.652, 9.276, 22.704], [2.802, -0.18, 17.033], [1.404, 6.611, 23.798], [5.06, 2.658, 20.06], [5.589, 8.86, 16.535], [4.818, 7.83, 20.094], [8.401, -0.111, 22.415], [2.909, 9.116, 20.622], [4.903, 1.361, 23.798], [6.672, 3.772, 20.52], [8.402, 1.362, 23.8], [4.902, 6.611, 23.8], [6.651, 5.464, 24.224], [2.11, 7.257, 16.039], [5.373, -0.072, 15.169], [6.301, 1.215, 19.407], [-0.347, 0.214, 24.225], [1.404, 1.363, 23.798], [-0.055, 5.22, 16.872], [9.245, 6.945, 15.03], [10.048, 5.094, 18.92], [6.651, 4.027, 22.7], [-0.009, 9.482, 15.426], [-0.347, 4.027, 22.699], [3.22, 6.579, 20.558], [10.078, 8.992, 20.596], [8.505, 3.751, 18.505], [8.34, 7.878, 19.988], [1.405, 5.141, 22.408], [1.664, 2.632, 20.09], [3.148, 7.904, 24.17], [8.402, 2.615, 22.216], [2.454, -0.17, 19.024], [5.388, 3.728, 14.824], [1.434, 8.641, 18.49], [7.632, 2.422, 14.681], [6.808, 4.831, 16.503], [8.906, 4.525, 15.129], [9.405, 5.355, 12.258], [0.662, 2.824, 15.132], [0.006, 7.688, 16.769], [1.787, 4.212, 16.241], [0.797, 1.017, 19.365], [3.759, 9.076, 14.803], [4.928, 4.068, 18.56], [1.727, 0.621, 14.831], [9.153, 8.774, 13.671], [6.298, 0.788, 16.683], [2.809, 6.9, 13.687], [8.547, 6.422, 18.42], [4.239, 1.52, 14.909], [8.66, 1.731, 19.924], [4.055, 5.623, 11.924]]}, "run_times": ["melt and quench of 2 cells with the learned potential PET-MAD, 64 runs (164 atoms): 3,180 to 7,196 s each on 4 vCPUs (AMD EPYC).", "r²SCAN relaxation in VASP, 128 runs (164 atoms): 1,221 to 12,076 s each on 16 vCPUs (AMD EPYC, Intel Xeon).", "HSE06 single point in VASP, 4 runs (164 atoms): 1,514 to 2,201 s each on 16 vCPUs (AMD EPYC)."]}